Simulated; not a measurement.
{"formula": "RbLiNpS3", "space_group": "Cmcm", "property": "a calculation that gave no result", "of": {"calculation": "harmonic phonons", "settings": {"functional": "r2SCAN", "listed": true}}, "method": {"name": "harmonic phonons, for the crystal as relaxed in r²SCAN+rVV10", "program": "dft"}, "notes": ["The remaining notes are on the crystal's structure and ground state.", "A partly filled 5f shell has several states in r²SCAN, and a calculation can end in one that is up to 0.1 eV per atom above the lowest, with another gap and another ranking of the magnetic orders.", "The ground state's moments on neptunium are the spins alone, without the orbital moments that spin–orbit coupling brings. The real moments on neptunium, and their order, may be quite different, or they may vanish.", "r²SCAN puts the filled 5f levels of neptunium too high and the empty ones too low, so the real gap may be much wider than r²SCAN's.", "r²SCAN+rVV10 can choose the wrong magnetic order, or give one to a crystal that really has none."], "structure": {"cell": {"a": 4.079, "b": 14.027, "c": 10.49}, "sites": [["Rb", "4c", 0, 0.2611, 0.25], ["Li", "4c", 0, 0.5401, 0.25], ["Np", "4a", 0, 0, 0], ["S", "4c", 0, 0.95, 0.25], ["S", "8f", 0, 0.3788, 0.5507]], "relaxed_in": "r²SCAN+rVV10", "starting_structure": "a calculated one from the Open Quantum Materials Database"}, "ground_state": {"method": "r²SCAN+rVV10", "program": "dft", "energy_above_hull_meV_per_atom": 0, "magnetic_order": "antiferromagnetic"}, "notes_on_the_results": {"notes": ["It was stopped before it finished."]}, "run_times": {"this_calculation": ["r²SCAN+rVV10 single point, 122 runs (spin-polarised): from 5.5 min (24 atoms, 48 k-points) to 1.8 h (48 atoms, 24 k-points) on 16 vCPUs, summing to 79 h.", "PBEsol+U single point, 4 runs (24 atoms, spin-polarised): from 38 s (12 k-points, light settings) to 7.7 min (20 k-points) on 4 vCPUs (Intel Xeon), summing to 11 min.", "PBEsol+U single point (24 atoms, 75 k-points, spin-polarised): 50 s on 16 vCPUs (AMD EPYC).", "PBEsol+U search for the lowest filling of the orbitals, 2 runs (24 atoms, 6 k-points, spin-polarised, light settings): 28 s to 8.7 min each on 4 vCPUs (Intel Xeon).", "PBEsol+U relaxation (24 atoms, 20 k-points, spin-polarised, 6 steps): 1.8 min on 16 vCPUs (AMD EPYC).", "Together these used 1272 vCPU-hours."]}}